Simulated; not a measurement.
{"formula": "Fr2AmF6", "space_group": "P-3m1", "property": "electric field gradients and quadrupole couplings", "method": {"name": "r²SCAN", "program": "dft", "known_error": "In our tests on 74 crystals, none a known magnet or with a U, 83 quadrupole couplings lay typically 10% from the measured ones, but small ones can be far off, and in four salts with nearly degenerate d orbitals Fe's Mössbauer splittings were mostly 1.6 to 3 times too large."}, "notes": ["The gradients are for atoms at rest. Vzz is the tensor's principal value of largest size.", "Spin–orbit coupling is left out, which can move the gradients at and beside Am. In our tests it moved some heavy elements' by next to nothing, and Bi's in Bi₂Se₃ by over half.", "We haven't compared a gradient at Fr with measurement, so the known error doesn't cover it.", "The remaining notes are on the crystal's structure and ground state.", "Nearly all the compounds of Am and Fr from which the hull is built are copies of like elements' compounds, so a missing competing phase is likelier than usual.", "A partly filled 5f shell has several states in r²SCAN, and a calculation can end in one that is up to 0.1 eV per atom above the lowest, with another gap and another ranking of the magnetic orders. In our tests against measurement, r²SCAN bound trivalent americium too weakly, by about 0.8 eV for each Am atom, and tetravalent by 0.4. So it can make americium divalent where it really isn't.", "The ground state's moments on americium are the spins alone, without the orbital moments that spin–orbit coupling brings. In trivalent americium, the usual kind, the orbital moment cancels the spin, so americium may really have no moment.", "r²SCAN puts the filled 5f levels of americium too high and the empty ones too low, so the real gap may be much wider than r²SCAN's, as it was by 1.5 to 2 eV in our tests of three dioxides.", "r²SCAN can choose the wrong magnetic order, or give one to a crystal that really has none."], "caution": "The crystal's structure or ground state is in some doubt; see the notes after the results.", "structure": {"cell": {"a": 6.727, "c": 4.988}, "sites": [["Fr", "2d", "1/3", "2/3", 0.2959], ["Am", "1a", 0, 0, 0], ["F", "6i", 0.1573, 0.8427, 0.7743]], "relaxed_in": "r²SCAN", "starting_structure": "a guess, made by putting other elements into another crystal's structure, with its cell estimated from like compounds, by learned potentials and a fit to DFT's volumes"}, "values": {"sites": {"Fr": {"Vzz_1e21_V_per_m2": -8.17, "asymmetry": 0.07}, "Am": {"Vzz_1e21_V_per_m2": null}, "F": {"Vzz_1e21_V_per_m2": 5.29, "asymmetry": 0.11}}}, "ground_state": {"method": "r²SCAN", "program": "dft", "energy_above_hull_meV_per_atom": 0, "magnetic_order": "ferromagnetic", "kind_of_order_is_decided_in_this_method": false}, "notes_on_the_results": {"notes": ["In 10²¹ V/m², Vzz comes out as +40.2 (asymmetry 0.69) at Am. That isn't given as a value, since the f shell may be partly filled, and this calculation can't be relied on for which of its orbitals are filled.", "Among the atoms of F, Vzz lies along 3 different directions.", "By Löwdin's projections, F's p orbital along the axis of Vzz holds 1.81 electrons, and the two across it 1.89 each on average. These counts move charge from anions to cations, so they compare only between sites with like neighbours, and to about 0.03 electron. In our tests an imbalance of under 0.2 electron followed the gradient poorly.", "The gradients are those of the magnetic state, whose order, uneven filling of the orbitals or slight distortion can give a site a gradient or an asymmetry that the structure's symmetry forbids. Where it makes a site's atoms differ, the largest is given. Vzz runs from +2.03 to +5.29 at F.", "The remaining notes are on the crystal's structure and ground state.", "The magnetic order is undecided, since the lowest states are too close to rank with confidence.", "A distortion to a lower symmetry strains the crystal by up to 1.2% and shifts atoms by up to 0.07 Å, which is averaged out in the structure that is given."]}, "run_times": {"this_property": ["r²SCAN single point with electric field gradients (9 atoms, 192 k-points, spin-polarised): 17 s on 16 vCPUs (Intel Xeon).", "r²SCAN single point (9 atoms, 192 k-points, spin-polarised): 27 s on 16 vCPUs (Intel Xeon).", "Together these used 12 vCPU-minutes."]}}